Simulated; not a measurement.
{"formula": "CeFe4P12", "space_group": "Im-3", "property": "the elastic constants, and the bulk, shear and Young's moduli, in a hybrid", "method": {"name": "small strains in a hybrid, starting from the crystal as relaxed in HSEsol", "program": "dft", "run_in": "HSEsol", "in_general": "The crystal is strained slightly along each independent direction, in the hybrid that relaxed it and its own magnetic order. Each cell's atoms are relaxed on a coarse k-mesh, and r²SCAN's change of stress on a fine one corrects for that, except in a magnetic or correlated insulator, or where a strain nearly closes r²SCAN's gap. The moduli are Hill's means at 0 K. The DFT code relaxes the crystal and each strained cell's atoms, and gives the stresses. Our own scripts combine them and fit the constants."}, "values": {"bulk_modulus_in_GPa": 177, "shear_modulus_in_GPa": 154, "Young's_modulus_in_GPa": 358}, "structure": {"cell": {"a": 7.666}, "sites": [["Ce", "2a", 0, 0, 0], ["Fe", "8c", 0.25, 0.25, 0.25], ["P", "24g", 0, 0.1509, 0.3527]], "relaxed_in": "HSEsol", "starting_structure": "a calculated one from the Materials Project"}, "notes_on_the_results": {"notes": ["The DFT code strained the relaxed crystal in HSEsol. Its largest moment is 0.72 μB. Its stresses are corrected for a coarse k-mesh by runs of r²SCAN.", "Elastic constants in GPa (atoms relaxed under strains of about 1%): C₁₁ = 397, C₁₂ = 67.2, C₄₄ = 147.", "A polycrystal, by Hill's mean: bulk modulus 177 GPa, shear modulus 154 GPa, Young's modulus 358 GPa, Poisson's ratio 0.16.", "Held at HSEsol's lattice and not its own, and with its atoms relaxed, r²SCAN gives a bulk modulus of 199 GPa and a shear modulus of 157 GPa."], "on_the_method": {"caveats": ["The DFT code strained the relaxed crystal in HSEsol. Its largest moment is 0.72 μB. Its stresses are corrected for a coarse k-mesh by runs of r²SCAN."]}}, "run_times": {"this_calculation": ["r²SCAN relaxation in a fixed cell for the elastic constants, 6 runs (17 atoms, 256 k-points, spin-polarised, 4 steps): 27 s to 3.8 min each on 16 vCPUs, summing to 11 min.", "HSEsol relaxation in a fixed cell for the elastic constants, 3 runs (17 atoms, 32 k-points, spin-polarised): from 95 s (1 step) to 11 min (5 steps) on 16 vCPUs (AMD EPYC), summing to 20 min.", "r²SCAN single point for the elastic constants, 8 runs (17 atoms, spin-polarised): from 43 s (32 k-points) to 93 s (256 k-points) on 4 vCPUs (Intel Xeon), summing to 10 min.", "r²SCAN single point for the elastic constants, 4 runs (17 atoms, 256 k-points, spin-polarised): 37 s to 1.8 min each on 16 vCPUs, summing to 4.7 min.", "Together these used 10 vCPU-hours."]}}